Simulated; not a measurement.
{"formula": "C18H20CoN4O6", "space_group": "P-1", "property": "electric field gradients and quadrupole couplings", "method": {"name": "r²SCAN+rVV10", "program": "dft", "known_error": "In our tests on 74 crystals, none a known magnet or with a U, 83 quadrupole couplings lay typically 10% from the measured ones, but small ones can be far off, and in four salts with nearly degenerate d orbitals Fe's Mössbauer splittings were mostly 1.6 to 3 times too large."}, "notes": ["The gradients are for atoms at rest. Vzz is the tensor's principal value of largest size. A coupling is the size of eQVzz/h, for the isotope's tabulated quadrupole moment Q (Stone, IAEA, INDC(NDS)-0833, 2021). A site's number counts its element's sites in the structure's order.", "The gradients are those of the magnetic state, whose order, uneven filling of the orbitals or slight distortion can give a site a gradient or an asymmetry that the structure's symmetry forbids. Where it makes a site's atoms differ, the largest is given. An NQR line leaves out the hyperfine field of that order, which would split it.", "Our tests had no ²H, and no ¹⁴N in a molecule. Where water or a CH₃, NH₃ or NH₄ group turns, a measured coupling is an average, and can be far smaller.", "The remaining notes are on the crystal's structure and ground state.", "Without a U, the gap in r²SCAN+rVV10 of a compound with moments on an open d shell can be several times too narrow.", "r²SCAN+rVV10 can choose the wrong magnetic order, or give one to a crystal that really has none."], "caution": "Some of these results are doubtful; see the notes after them.", "structure": {"cell": {"a": 6.878, "b": 8.55, "c": 8.764, "alpha": 101.4, "beta": 113.14, "gamma": 103.94}, "sites": [["N", "2i", 0.1297, 0.9864, 0.2542], ["N", "2i", 0.2664, 0.0654, 0.5445], ["H", "2i", 0.0682, 0.6479, 0.0715], ["H", "2i", 0.1678, 0.4479, 0.2355], ["H", "2i", 0.1806, 0.2349, 0.4011], ["H", "2i", 0.2781, 0.9775, 0.9033], ["H", "2i", 0.3231, 0.5389, 0.5578], ["H", "2i", 0.3142, 0.8452, 1.0019], ["H", "2i", 0.3213, 0.1374, 0.6714], ["H", "2i", 0.3015, 0.5189, 0.8538], ["H", "2i", 0.3829, 0.8296, 0.7271], ["H", "2i", 0.4781, 0.5395, 0.1698], ["Co", "1a", 0, 0, 0], ["C", "2i", 0.1348, 0.6863, 0.2129], ["C", "2i", 0.1668, 0.8498, 0.3082], ["C", "2i", 0.1901, 0.5758, 0.3056], ["C", "2i", 0.1911, 0.1107, 0.3988], ["C", "2i", 0.2537, 0.8987, 0.4922], ["C", "2i", 0.2775, 0.6271, 0.489], ["C", "2i", 0.3116, 0.7895, 0.5857], ["C", "2i", 0.3798, 0.2798, 0.0179], ["C", "2i", 0.4802, 0.5332, 0.9222], ["O", "2i", 0.1961, 0.8776, 0.9235], ["O", "2i", 0.2492, 0.2369, 0.0818], ["O", "2i", 0.4052, 0.1758, 0.9074]], "relaxed_in": "r²SCAN+rVV10", "starting_structure": "a measured one from the Crystallography Open Database"}, "values": {"sites": {"N1": {"Vzz_1e21_V_per_m2": -5.18, "asymmetry": 0.68, "isotope": "14N", "quadrupole_coupling_size_MHz": 2.56, "highest_NQR_line_MHz": 2.35}, "N2": {"Vzz_1e21_V_per_m2": -5.18, "asymmetry": 0.39, "isotope": "14N", "quadrupole_coupling_size_MHz": 2.56, "highest_NQR_line_MHz": 2.17}, "H1": {"Vzz_1e21_V_per_m2": 2.9, "asymmetry": 0.06, "isotope": "2H", "quadrupole_coupling_size_MHz": 0.2, "highest_NQR_line_MHz": 0.153}, "H2": {"Vzz_1e21_V_per_m2": 2.74, "asymmetry": 0.09, "isotope": "2H", "quadrupole_coupling_size_MHz": 0.19, "highest_NQR_line_MHz": 0.146}, "H3": {"Vzz_1e21_V_per_m2": 2.91, "asymmetry": 0.09, "isotope": "2H", "quadrupole_coupling_size_MHz": 0.201, "highest_NQR_line_MHz": 0.155}, "H4": {"Vzz_1e21_V_per_m2": 2.93, "asymmetry": 0.13, "isotope": "2H", "quadrupole_coupling_size_MHz": 0.202, "highest_NQR_line_MHz": 0.158}, "H5": {"Vzz_1e21_V_per_m2": 2.92, "asymmetry": 0.08, "isotope": "2H", "quadrupole_coupling_size_MHz": 0.202, "highest_NQR_line_MHz": 0.155}, "H6": {"Vzz_1e21_V_per_m2": 3.64, "asymmetry": 0.1, "isotope": "2H", "quadrupole_coupling_size_MHz": 0.251, "highest_NQR_line_MHz": 0.195}, "H7": {"Vzz_1e21_V_per_m2": 3.01, "asymmetry": 0.16, "isotope": "2H", "quadrupole_coupling_size_MHz": 0.208, "highest_NQR_line_MHz": 0.164}, "H8": {"Vzz_1e21_V_per_m2": 2.65, "asymmetry": 0.02, "isotope": "2H", "quadrupole_coupling_size_MHz": 0.183, "highest_NQR_line_MHz": 0.138}, "H9": {"Vzz_1e21_V_per_m2": 2.96, "asymmetry": 0.08, "isotope": "2H", "quadrupole_coupling_size_MHz": 0.204, "highest_NQR_line_MHz": 0.158}, "H10": {"Vzz_1e21_V_per_m2": 2.75, "asymmetry": 0.01, "isotope": "2H", "quadrupole_coupling_size_MHz": 0.19, "highest_NQR_line_MHz": 0.143}, "Co": {"Vzz_1e21_V_per_m2": -13.2, "asymmetry": 0.82, "Vzz_axis": "at 73° to its shortest bond (to O)", "isotope": "59Co", "quadrupole_coupling_size_MHz": 134, "highest_NQR_line_MHz": 26.7}, "C1": {"Vzz_1e21_V_per_m2": 2.42, "asymmetry": 0.27}, "C2": {"Vzz_1e21_V_per_m2": -2.22, "asymmetry": 0.32}, "C3": {"Vzz_1e21_V_per_m2": 2.82, "asymmetry": 0.12}, "C4": {"Vzz_1e21_V_per_m2": -2.38, "asymmetry": 0.5}, "C5": {"Vzz_1e21_V_per_m2": -2.66, "asymmetry": 0.12}, "C6": {"Vzz_1e21_V_per_m2": 2.53, "asymmetry": 0.14}, "C7": {"Vzz_1e21_V_per_m2": 2.36, "asymmetry": 0.32}, "C8": {"Vzz_1e21_V_per_m2": 4.02, "asymmetry": 0.44}, "C9": {"Vzz_1e21_V_per_m2": -0.94, "asymmetry": 0.69}, "O1": {"Vzz_1e21_V_per_m2": -12.2, "asymmetry": 0.85, "isotope": "17O", "quadrupole_coupling_size_MHz": 7.57, "highest_NQR_line_MHz": 2.05}, "O2": {"Vzz_1e21_V_per_m2": -12.6, "asymmetry": 0.53, "isotope": "17O", "quadrupole_coupling_size_MHz": 7.81, "highest_NQR_line_MHz": 2.23}, "O3": {"Vzz_1e21_V_per_m2": -12.1, "asymmetry": 0.71, "isotope": "17O", "quadrupole_coupling_size_MHz": 7.49, "highest_NQR_line_MHz": 2.08}}}, "ground_state": {"method": "r²SCAN+rVV10", "program": "dft", "energy_above_hull_meV_per_atom": 137, "magnetic_order": "ferromagnetic", "kind_of_order_is_decided_in_this_method": false}, "notes_on_the_results": {"notes": ["By Löwdin's projections, Co's d orbitals hold 7.26 electrons, and dxy + dx²−y² − (dxz + dyz)/2 − dz² is −0.37, with z along the axis of Vzz. These counts move charge from anions to cations, so they compare only between sites with like neighbours, and to about 0.03 electron. A positive imbalance makes Vzz more positive, but uneven p orbitals, which aren't counted, often outweigh it.", "Where the asymmetry is near 1, Vzz's sign and axis say little.", "The remaining notes are on the crystal's structure and ground state.", "The magnetic order is undecided, since the lowest states are too close to rank with confidence."]}, "run_times": {"this_property": ["r²SCAN+rVV10 single point with electric field gradients (49 atoms, 120 k-points, spin-polarised): 2.6 min on 16 vCPUs (AMD EPYC).", "r²SCAN+rVV10 single point (49 atoms, 120 k-points, spin-polarised): 3.2 min on 16 vCPUs (AMD EPYC).", "Together these used 92 vCPU-minutes."]}}